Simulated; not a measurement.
{"formula": "SrAcNpN4", "space_group": "I4mm", "property": "effective masses", "method": {"name": "r²SCAN without spin–orbit coupling or phonons, as the bare bands' conductivity masses, averaged over each edge's carriers at 300 K", "program": "The DFT code and BoltzTraP2 26.3.1"}, "notes": ["A carrier's mass is the harmonic mean over directions.", "The distance to the next band is the least at one k-point, among the states within 0.1 eV of the edge.", "A density-of-states mass gives the effective density of states at 300 K, and can lie under the conductivity mass where a band isn't parabolic.", "Values are capped at 50 mₑ. A heavier mass is only rough, and the interpolation's noise can make it far too light.", "In reality an actinide's 5f bands are much changed by spin–orbit coupling and by correlation, which are left out, so the figures for any edge that is made of them are only a rough guide.", "Coordinates of k are in the reciprocal axes of the conventional cell.", "The remaining notes are on the crystal's structure and ground state.", "With spin–orbit coupling a gap in r²SCAN is usually too narrow, so it needn't be nearer the real one than the gap without."], "caution": "Some of these results are doubtful; see the notes after them.", "values": {"electron_mass_mₑ": "over 50", "electron_masses_by_direction_mₑ": {"in the ab plane": 44, "along c": "over 50"}, "electron_density_of_states_mass_mₑ": 30, "effective_density_of_conduction_states_at_300_K_per_cm3": 4.1e+21, "conduction_bottom_at": "zone-boundary point k = (0, 0, 1)", "distance_to_the_next_conduction_band_eV": 0.19, "hole_mass_mₑ": 1.7, "hole_masses_by_direction_mₑ": {"in the ab plane": 1.4, "along c": 3.0}, "hole_density_of_states_mass_mₑ": 3.2, "effective_density_of_valence_states_at_300_K_per_cm3": 1.4e+20, "valence_top_at": "zone-boundary point k = (0, 0, 1)", "distance_to_the_next_valence_band_eV": 0.0}, "structure": {"cell": {"a": 4.246, "c": 13.014}, "sites": [["Sr", "2a", 0, 0, 0], ["Ac", "2a", 0, 0, 0.2921], ["Np", "2a", 0, 0, 0.6424], ["N", "2a", 0, 0, 0.4876], ["N", "2a", 0, 0, 0.8011], ["N", "4b", 0, 0.5, 0.1488]], "relaxed_in": "r²SCAN", "starting_structure": "a calculated one from the Alexandria database"}, "ground_state": {"method": "r²SCAN", "program": "dft", "energy_above_hull_meV_per_atom": 78, "magnetic_order": "none"}, "notes_on_the_results": {"notes": ["Electrons, whose edge lies at the zone-boundary point k = (0, 0, 1): 43.7 mₑ in the ab plane and 450 along c, with a harmonic mean of 62. Their density-of-states mass, with all bands and valleys, is 29.7 mₑ. At the edge's own wavevector, the next band lies 1.28 eV higher. Among the states within 0.1 eV of the edge, that vertical distance falls to about 0.19 eV.", "Two bands meet at the valence top, to within 5 meV.", "HSE06 puts the conduction bottom at zone-boundary point k = (0.5, 0.5, 0), so the electrons' masses may differ from these.", "HSE06 puts the valence top at zone-boundary point k = (0.5, 0.5, 0), so the holes' masses may differ from these.", "The remaining notes are on the crystal's structure and ground state.", "At its size, the gap in r²SCAN is typically 20 to 40% too narrow, by our tests, and can be under half the real one.", "Spin–orbit coupling takes the ground state's density of states at the Fermi level from 0.00 to 0.15 per eV per atom."], "on_the_method": {"known_error": "We have no test on bands as narrow as its electrons', whose masses depend strongly on the functional, and whose real carriers often hop as small polarons."}}, "run_times": {"this_property": ["r²SCAN single point with band energies, 3 runs (7 atoms, 200 k-points): from 13 s (bands at 60 k-points) to 29 s (bands at 256 k-points) on 4 vCPUs (AMD EPYC), summing to 55 s.", "r²SCAN single point with band energies, 3 runs (7 atoms, 200 k-points): from 15 s (bands at 277 k-points) to 22 s (bands at 320 k-points) on 16 vCPUs, summing to 58 s.", "BoltzTraP2, band interpolation and Boltzmann transport (7 atoms, 7 bands, 604 irreducible k-points): 25 s on 4 vCPUs (AMD EPYC).", "Together these used 21 vCPU-minutes."]}}